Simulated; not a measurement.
{"formula": "Co3S4", "space_group": "Fd-3m", "property": "relaxed structure and ground state", "method": {"name": "PBEsol", "program": "VASP 6.6.1", "in_general": "The crystal is relaxed with density functional theory in VASP, a plane-wave PAW code, using PBEsol, a GGA functional, with spin. DFT starts from a learned potential's guess (PET-MAD or PET-OMat) where that lies near the starting structure, and from the starting structure too where the guess goes far. A few collinear magnetic orders are tried wherever a moment survives, and the relaxation keeps the starting symmetry unless such an order lowers it. All this is at 0 K, for perfectly ordered crystals, without zero-point energy, spin–orbit coupling, a Hubbard U or long-range dispersion forces. VASP gives the energies, forces and stresses, and our own optimiser moves the atoms and the cell, with the stress corrected for the finite cutoff."}, "values": {"volume_Å3_per_atom": 13.69, "density_g_per_cm3": 5.29, "formation_energy_eV_per_atom": -0.559, "band_gap_eV": 0.0, "magnetic_order": "none"}, "structure": {"origin_choice": 2, "cell": {"a": 9.152}, "sites": [["Co", "8a", 0.125, 0.125, 0.125], ["Co", "16d", 0.5, 0.5, 0.5], ["S", "32e", 0.2569, 0.2569, 0.2569]], "relaxed_in": "PBEsol", "starting_structure": "a measured one from the Crystallography Open Database", "before_relaxation": {"space_group": "Fd-3m", "origin_choice": 2, "cell": {"a": 9.401}, "sites": [["Co", "8a", 0.125, 0.125, 0.125], ["Co", "16d", 0.5, 0.5, 0.5], ["S", "32e", 0.26, 0.26, 0.26]]}}, "measured": ["Measured at an unlisted temperature: a = 9.401 Å (Lundqvist and Westgren, Zeitschrift für anorganische und allgemeine Chemie, 1938; COD 1011005). Cells that old were often given in kX units, and so may be 0.2% too short. The relaxed volume is 7.7% smaller. In the measured cell, the relaxed fractional coordinates put every atom within 0.05 Å of its measured place."], "notes_on_the_results": {"notes": ["Relaxed Co₃S₄: space group Fd-3m, 14 atoms in the primitive cell, 13.69 Å³ per atom, 5.29 g/cm³", "Neighbours: Co1 has 4 S at 2.09 Å [CoS₄ tetrahedron]. Co2 has 6 S at 2.23 Å [CoS₆ octahedron, angles 87 to 93°]. S has 4 Co (1 at 2.09 and 3 at 2.23 Å). The shortest Co–Co distance is 3.24 Å.", "Formation energy: −0.559 eV per atom, from ferromagnetic hcp Co (space group P6_3/mmc) and orthorhombic S₈ (space group Fddd).", "Magnetism: no moments. No lower state came from starting with parallel or opposed spins. The first, coarse run had moments, which died in the relaxation.", "Band gap (PBEsol): none, so it is a metal. The density of states at the Fermi level, averaged over about 0.1 eV, is 0.75 per eV per atom."]}, "run_times": {"this_calculation": ["VASP, PBEsol single point, 11 runs (14 atoms): from 25 s (128 k-points, light settings) to 2.6 min (5×5×5 k-mesh, spin-polarised, light settings) on 16 vCPUs, summing to 14 min.", "VASP, PBEsol single point, 2 runs (28 atoms, 64 k-points, spin-polarised, light settings): 2.3 to 3.6 min each on 32 vCPUs.", "The learned potential PET-OMat, finite-difference Hessian to precondition DFT's relaxation, 6 runs (14 atoms): 8 to 11 s each on 4 vCPUs (AMD EPYC), summing to 58 s.", "VASP, PBEsol relaxation, 6 runs (14 atoms, 5×5×5 k-mesh, spin-polarised): from 3.7 min (3 steps) to 10 min (6 steps) on 16 vCPUs, summing to 40 min.", "VASP, PBEsol single point with band energies (14 atoms, 6×6×6 k-mesh, bands at 29 k-points): 2.2 min on 16 vCPUs (AMD EPYC).", "Together these used 18 vCPU-hours."]}}